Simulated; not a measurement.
{"formula": "Sr3Al4O9", "space_group": "P-1", "property": "spin–orbit splittings at the band edges", "method": {"name": "r²SCAN with spin–orbit coupling", "program": "dft", "known_error": "In our tests on 11 semiconductors with no atom heavier than tellurium, r²SCAN's split-off energies were typically 5% under the measured ones (in Carrier and Wei, arXiv:cond-mat/0403409), while its gaps are usually too narrow, and its spin splittings have had only one test against measurement (Sakano et al., arXiv:1205.3005)."}, "notes": ["The bands, and so the gap, were made self-consistent with spin–orbit coupling, with no atom moved.", "The crystal has an inversion, which with time reversal keeps every level twofold, so no band's spins are split.", "Coordinates of k are in the reciprocal axes of the conventional cell.", "The remaining notes are on the crystal's structure and ground state.", "The gap in r²SCAN is typically 20 to 30% too narrow, by our tests."], "structure": {"cell": {"a": 6.63, "b": 7.902, "c": 9.542, "alpha": 84.88, "beta": 73.11, "gamma": 73.84}, "sites": [["Sr", "2i", 0.0526, 0.0565, 0.1901], ["Sr", "2i", 0.1812, 0.5687, 0.1693], ["Sr", "2i", 0.3081, 0.2129, 0.4568], ["Al", "2i", 0.2556, 0.7387, 0.4395], ["Al", "2i", 0.3306, 0.5546, 0.7354], ["Al", "2i", 0.3986, 0.1757, 0.8008], ["Al", "2i", 0.4335, 0.8121, 0.9189], ["O", "2i", 0.0265, 0.8098, 0.3748], ["O", "2i", 0.2057, 0.7212, 0.63], ["O", "2i", 0.2137, 0.3771, 0.7786], ["O", "2i", 0.2586, 0.0195, 0.8881], ["O", "2i", 0.297, 0.6557, 0.901], ["O", "2i", 0.3024, 0.2384, 0.1959], ["O", "2i", 0.3903, 0.5237, 0.3621], ["O", "2i", 0.4152, 0.8036, 0.1063], ["O", "2i", 0.4347, 0.8819, 0.3815]], "relaxed_in": "r²SCAN", "starting_structure": "a guess, made by putting other elements into another crystal's structure, and relaxing or resizing it with learned potentials"}, "values": {"r²SCAN_gap_without_the_coupling_eV": 4.53, "r²SCAN_gap_with_the_coupling_eV": 4.53, "valence_top_at": "near k = (0.52, 0.33, −0.17)", "conduction_bottom_at": "Γ", "valence_spin_splitting_meV": 0, "valence_spin_splitting_coefficient_α_eV_Å": 0, "conduction_spin_splitting_meV": 0, "conduction_spin_splitting_coefficient_α_eV_Å": 0}, "ground_state": {"method": "r²SCAN", "program": "dft", "energy_above_hull_meV_per_atom": 0, "magnetic_order": "none"}, "notes_on_the_results": {"notes": ["Without the coupling, neither edge is a threefold level that lies clear of the other bands, so no split-off energy is given."]}, "run_times": {"this_property": ["r²SCAN+SOC single point with band energies (32 atoms, 24 k-points, with a search for the band edges): 15 min on 16 vCPUs (AMD EPYC)."]}}